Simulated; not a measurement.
{"material": "Cmcm BaCu₄S₃(010) on R-3m RbTmO₂(10-14)", "family": "junctions of semiconductors and insulators", "design": {"substrate": "RbTmO2", "film": "BaCu4S3", "fit": 1}, "method": "One abrupt interface between two stoichiometric slabs in vacuum, at 0 K, with the film strained to the substrate. Indices are on the axes of each space group's standard setting. Each crystal was relaxed beforehand in r²SCAN+rVV10 in VASP. The learned potential PET-MAD ranked its faces and endings, and with D3 chose the arrangement, and but for magnetic metals and some other magnets set the film's thinning and inner displacements and each slab's far face, which DFT holds as they are. r²SCAN+rVV10 in our DFT code (PAW, 480 eV, dipole correction) relaxed up to 6 Å on each side of the interface, and the same atoms of each slab alone, for up to three pairs of endings. The values are those of the pair with the highest work of separation less the cost of its two cuts, which is the potential's less what the bare slabs gain in DFT. Band edges are those of the unstrained bulk crystals in HSE06, plus any spin–orbit shift from r²SCAN in VASP, lined up by the atoms' potentials in each slab's middle, and followed to the interface along any field there.", "check_against_measurements": {"summary": "The valence offsets were compared with published measurements on 103 pairs, whatever face was measured, and the conduction offsets on 40, many of them derived from measured gaps. They were 0.91 and 0.93 eV off (root mean square). Half of the valence offsets were within 0.38 eV, but 19 missed by over 1 eV, and the worst by 3.9 eV. Sorted afterwards, those with a face that is said to be made neutral by a partly filled plane, or with a warning of a field, did no better than predicting no change, and those with a gap of over 6 eV were about 1.2 eV off. The work and the dipole are unchecked. About a fifth of the library was added after this comparison: most of its magnets, ordered alloys and semimetals, every crystal of over 24 atoms, and those with Pr, Nd or a noble gas.", "properties": {"valence offset": {"bar": "missed, with a mean error in a change of 0.92 eV, against a bar of 0.35 and 1.76 for predicting no change", "least_change_taken_as_resolved": "0.95 eV"}, "conduction offset": {"bar": "missed, with a mean error in a change of 0.70 eV, against a bar of 0.35 and 1.42 for predicting no change", "least_change_taken_as_resolved": "0.95 eV"}}}, "known_limit": "Where our DFT code holds a lanthanide's 4f shell in the core, it uses pslibrary's PAW files with an added f projector. That projector was set by agreement with VASP, so a repeat in VASP isn't wholly independent. Our DFT code often warns that a k-mesh, which is shifted off Γ, lacks the crystal's symmetry. For 107 bulk crystals with that warning, the HSE06 gaps were within 0.1 eV of VASP's. Its effect on the slabs is untested.", "warnings": ["The 4f electrons of Tm are held in the core, as for a trivalent atom, by pslibrary's PAW files with an added f projector that was set by agreement with VASP.", "Nothing tests how far the two crystals would react in time, or whether this interface could be grown. Other faces, endings or oxygen contents can give very different values."], "caution": "Some of these results are doubtful; see the notes after them.", "substrate": {"formula": "RbTmO2", "space_group": "R-3m", "lattice_lengths_A": [3.403, 3.403, 19.381], "face": "(10-14)", "cells_in_the_ending": 1, "outer_planes_before_relaxing": "RbTmO, O at 0.5 Å, RbTmO at 2.7 Å", "on_the_relaxed_bare_face": "each element's outermost atom lies at a depth of 0.0 Å for Rb, 0.3 Å for O and 0.5 Å for Tm", "hse06_gap_eV": 5.12, "r2scan_rvv10_gap_without_spin_orbit_coupling_eV": 4.12, "spin_orbit_coupling_included": true, "bare_ionisation_energy_eV": 4.71, "bare_electron_affinity_eV": -0.4}, "film": {"formula": "BaCu4S3", "space_group": "Cmcm", "lattice_lengths_A": [3.927, 14.27, 10.082], "face": "(010)", "cells_in_the_ending": 1, "outer_planes_before_relaxing": "Ba, S₂ at 1.5 Å, Cu₂ at 2.3 Å, S at 2.8 Å (the cut goes through a plane of Ba₂, and leaves it partly filled, with Ba)", "on_the_relaxed_bare_face": "each element's outermost atom lies at a depth of 0.0 Å for Ba, 0.5 Å for S and 1.3 Å for Cu", "note": "The lattice lengths are the unstrained crystal's, and the bare levels the strained film's.", "hse06_gap_eV": 0.87, "r2scan_rvv10_gap_without_spin_orbit_coupling_eV": 0.17, "spin_orbit_coupling_included": true, "bare_ionisation_energy_eV": 3.24, "bare_electron_affinity_eV": 2.38}, "fit": "2 cells of BaCu₄S₃(010) on 3 of RbTmO₂(10-14), with [100] along [20-2-1], in 77.2 Å² and 224 atoms; the film is strained by +1.3% and −3.7% in the plane and +2.2% along its normal", "values": {"valence_offset_eV": 1.71, "conduction_offset_eV": -2.54, "work_of_separation_J_per_m2": 0.75, "shortest_distance_across_A": 2.47, "interface_dipole_eV": 0.24, "alignment": "straddling (type I), with the lower conduction edge in BaCu₄S₃ and the higher valence edge in BaCu₄S₃"}, "standard_errors": {}, "definitions": {"valence_offset_eV": "The film's valence edge less the substrate's.", "conduction_offset_eV": "The film's conduction edge less the substrate's.", "work_of_separation_J_per_m2": "The energy to part the interface into two relaxed slabs, with the film still strained.", "shortest_distance_across_A": "The shortest distance between an atom of the substrate and one of the film.", "interface_dipole_eV": "How far joining raises the film's levels against the substrate's, from where a common vacuum level puts them."}, "search": ["the learned potential PET-MAD, with D3's dispersion, relaxed 32 placings, and has a work of separation of 0.77 J/m² for this one", "RbTmO₂ ends, before relaxing and in one cell of its face, in RbTmO, O at 0.5 Å, RbTmO at 2.7 Å", "BaCu₄S₃ ends, before relaxing and in one cell of its face, in Ba, S₂ at 1.5 Å, Cu₂ at 2.3 Å, S at 2.8 Å (the cut goes through a plane of Ba₂, and leaves it partly filled, with Ba)", "the potential has no spin, and was given Y in place of Tm"], "other_endings": [], "bonding": "shortest distance across 2.47 Å (Ba–O, the film's atom first); contacts within 1.17 times their covalent radii and 0.7 Å of both atoms' shortest: Ba–O 2.6 per nm² at 2.47–2.67 Å, S–Rb 6.5 per nm² at 3.31–3.60 Å, S–Tm 2.6 per nm² at 3.34 Å, Cu–Rb 5.2 per nm² at 3.55–4.02 Å", "structure": {"cell_A": [[0.0, 7.562, 0.0], [-10.21, 0.0, 0.0], [0.0, 0.0, 64.0]], "symbols": "O Rb Tm O O Rb Tm O O Rb Tm O O Rb Tm O O Rb Tm O O Rb Tm O O Rb Tm O O Rb Tm O O Rb Tm O O Rb Tm O O Rb Tm O O Rb Tm O O Rb Tm O O Rb Tm O O Rb Tm O O Rb Tm O O Rb Tm O O Rb Tm O O Rb Tm O O Rb Tm O O Rb Tm O O Rb Tm O O Rb Tm O O Rb Tm O Ba S S Cu Cu S Cu Cu Cu Cu S Cu Cu S S Ba Ba S S Cu Cu S Cu Cu Cu Cu S Cu Cu S S Ba Ba S S Cu Cu S Cu Cu Cu Cu S Cu Cu S S Ba Ba S S Cu Cu S Cu Cu Cu Cu S Cu Cu S S Ba Ba S S Cu Cu S Cu Cu Cu Cu S Cu Cu S S Ba Ba S S Cu Cu S Cu Cu Cu Cu S Cu Cu S S Ba Ba S S Cu Cu S Cu Cu Cu Cu S Cu Cu S S Ba Ba S S Cu Cu S Cu Cu Cu Cu S Cu Cu S S Ba", "substrate_atoms": 96, "positions_from_the_learned_potential_A": [[-6.81, 6.62, 8.02], [-5.1, 4.29, 7.71], [-5.11, 0.46, 8.3], [-3.4, 2.03, 8.41], [-5.11, 0.63, 10.48], [-6.8, 5.85, 10.69], [-6.81, 2.18, 10.69], [-5.11, 3.64, 10.98], [-6.81, 2.21, 13.05], [-5.1, 7.46, 13.3], [-5.1, 3.68, 13.3], [-3.4, 5.15, 13.56], [-5.1, 3.75, 15.56], [-6.81, 1.43, 15.82], [-6.81, 5.22, 15.82], [-5.1, 6.69, 16.08], [-6.81, 5.28, 18.08], [-5.1, 2.97, 18.34], [-5.1, 6.75, 18.34], [-3.4, 0.66, 18.59], [-5.1, 6.81, 20.6], [-6.81, 4.5, 20.86], [-6.81, 0.72, 20.86], [-5.1, 2.19, 21.11], [-6.81, 0.78, 23.12], [-5.16, 6.11, 23.47], [-5.12, 2.22, 23.45], [-3.37, 3.76, 23.71], [-5.09, 2.39, 25.7], [-6.81, 7.22, 27.68], [-6.81, 3.87, 25.89], [-5.13, 5.3, 26.1], [-3.41, 6.62, 8.02], [-1.69, 4.29, 7.71], [-1.7, 0.46, 8.3], [-0.0, 2.03, 8.41], [-1.7, 0.63, 10.48], [-3.4, 5.85, 10.69], [-3.4, 2.18, 10.69], [-1.7, 3.64, 10.98], [-3.4, 2.21, 13.05], [-1.7, 7.46, 13.3], [-1.7, 3.68, 13.3], [-0.0, 5.15, 13.56], [-1.7, 3.75, 15.56], [-3.4, 1.43, 15.82], [-3.4, 5.22, 15.82], [-1.7, 6.69, 16.08], [-3.4, 5.28, 18.08], [-1.7, 2.97, 18.34], [-1.7, 6.75, 18.34], [-0.0, 0.66, 18.59], [-1.7, 6.81, 20.6], [-3.4, 4.5, 20.86], [-3.4, 0.72, 20.86], [-1.7, 2.19, 21.11], [-3.39, 0.77, 23.19], [-1.69, 6.1, 23.54], [-1.7, 2.23, 23.47], [-0.04, 3.76, 23.71], [-1.7, 2.32, 25.96], [-3.7, 0.1, 26.12], [-3.48, 3.91, 25.92], [-1.7, 5.31, 26.32], [-0.0, 6.62, 8.02], [-8.5, 4.29, 7.71], [-8.51, 0.46, 8.3], [-6.81, 2.03, 8.41], [-8.51, 0.63, 10.48], [-10.21, 5.85, 10.69], [-0.0, 2.18, 10.69], [-8.51, 3.64, 10.98], [-10.21, 2.21, 13.05], [-8.51, 7.46, 13.3], [-8.51, 3.68, 13.3], [-6.81, 5.15, 13.56], [-8.51, 3.75, 15.56], [-10.21, 1.43, 15.82], [-10.21, 5.22, 15.82], [-8.51, 6.69, 16.08], [-10.21, 5.28, 18.08], [-8.51, 2.97, 18.34], [-8.51, 6.75, 18.34], [-6.81, 0.66, 18.59], [-8.51, 6.81, 20.6], [-10.21, 4.5, 20.86], [-10.21, 0.72, 20.86], [-8.51, 2.19, 21.11], [-0.01, 0.77, 23.19], [-8.45, 6.1, 23.47], [-8.49, 2.22, 23.45], [-6.81, 3.76, 23.67], [-8.52, 2.39, 25.7], [-9.91, 0.1, 26.12], [-10.13, 3.91, 25.92], [-8.48, 5.3, 26.1], [-6.8, 3.77, 56.29], [-4.56, 1.87, 55.75], [-9.03, 1.88, 55.74], [-3.73, 3.77, 54.91], [-9.87, 3.77, 54.91], [-1.7, 3.77, 53.97], [-8.09, 5.63, 53.66], [-5.5, 5.69, 53.67], [-0.44, 1.88, 53.33], [-2.94, 1.87, 53.32], [-6.8, 3.77, 52.81], [-4.51, 3.79, 52.17], [-9.1, 3.75, 52.17], [-3.7, 1.9, 51.23], [-9.91, 1.86, 51.23], [-6.8, 1.88, 49.89], [-1.7, 3.77, 49.69], [-4.8, 3.75, 48.35], [-8.81, 3.78, 48.35], [-4.01, 1.86, 47.48], [-9.59, 1.9, 47.47], [-1.7, 1.88, 47.01], [-8.04, 3.71, 46.23], [-5.56, 3.83, 46.23], [-0.45, 3.83, 46.06], [-2.93, 3.71, 46.05], [-6.8, 1.88, 45.27], [-4.49, 5.69, 44.8], [-9.11, 5.63, 44.8], [-3.7, 3.79, 43.94], [-9.91, 3.75, 43.93], [-6.8, 3.77, 42.59], [-1.7, 5.66, 42.4], [-4.8, 1.86, 41.06], [-8.81, 1.89, 41.06], [-4.01, 3.75, 40.19], [-9.59, 3.79, 40.18], [-1.7, 3.77, 39.72], [-8.04, 5.6, 38.94], [-5.56, 5.72, 38.93], [-0.45, 1.94, 38.77], [-2.93, 1.82, 38.76], [-6.8, 3.77, 37.98], [-4.49, 3.8, 37.51], [-9.11, 3.74, 37.51], [-3.7, 5.68, 36.64], [-9.91, 5.64, 36.64], [-6.8, 1.88, 35.3], [-1.7, 3.77, 35.11], [-4.8, 3.75, 33.77], [-8.81, 3.78, 33.77], [-3.99, 1.87, 32.85], [-9.61, 1.9, 32.85], [-1.7, 1.91, 32.21], [-8.04, 3.77, 31.69], [-5.56, 3.78, 31.69], [-0.41, 3.75, 31.27], [-2.99, 3.73, 31.27], [-6.81, 5.64, 30.94], [-4.72, 5.6, 30.12], [-8.89, 5.6, 30.12], [-3.94, 3.75, 29.16], [-9.66, 3.75, 29.15], [-1.7, 5.69, 28.77], [-6.8, 7.55, 56.29], [-4.56, 5.66, 55.75], [-9.03, 5.66, 55.74], [-3.73, 7.55, 54.91], [-9.87, 7.55, 54.91], [-1.7, 7.55, 53.97], [-8.09, 1.85, 53.66], [-5.5, 1.91, 53.67], [-0.44, 5.66, 53.33], [-2.94, 5.66, 53.32], [-6.8, 7.55, 52.81], [-4.51, 0.01, 52.17], [-9.1, 7.53, 52.17], [-3.7, 5.68, 51.23], [-9.91, 5.64, 51.23], [-6.8, 5.66, 49.89], [-1.7, 7.55, 49.69], [-4.8, 7.53, 48.35], [-8.81, 0.0, 48.35], [-4.01, 5.64, 47.48], [-9.59, 5.68, 47.47], [-1.7, 5.66, 47.01], [-8.04, 7.49, 46.23], [-5.56, 0.05, 46.23], [-0.45, 0.05, 46.06], [-2.93, 7.49, 46.05], [-6.8, 5.66, 45.27], [-4.49, 1.91, 44.8], [-9.11, 1.85, 44.8], [-3.7, 0.01, 43.94], [-9.91, 7.53, 43.93], [-6.8, 7.55, 42.59], [-1.7, 1.88, 42.4], [-4.8, 5.64, 41.06], [-8.81, 5.68, 41.06], [-4.01, 7.53, 40.19], [-9.59, 0.01, 40.18], [-1.7, 7.55, 39.72], [-8.04, 1.82, 38.94], [-5.56, 1.94, 38.93], [-0.45, 5.72, 38.77], [-2.93, 5.6, 38.76], [-6.8, 7.55, 37.98], [-4.49, 0.02, 37.51], [-9.11, 7.53, 37.51], [-3.7, 1.9, 36.64], [-9.91, 1.86, 36.64], [-6.8, 5.66, 35.3], [-1.7, 7.55, 35.11], [-4.8, 7.53, 33.77], [-8.81, 0.0, 33.77], [-3.99, 5.63, 32.84], [-9.63, 5.66, 32.84], [-1.7, 5.63, 32.21], [-8.05, 7.52, 31.67], [-5.55, 7.53, 31.66], [-0.43, 0.02, 31.42], [-2.97, 7.54, 31.42], [-6.81, 1.88, 31.01], [-4.78, 1.93, 30.09], [-8.84, 1.93, 30.09], [-3.94, 0.0, 29.38], [-9.67, 0.0, 29.38], [-1.7, 1.87, 28.59]], "relaxed_positions_A": [[-6.81, 6.62, 8.02], [-5.1, 4.29, 7.71], [-5.11, 0.46, 8.3], [-3.4, 2.03, 8.41], [-5.11, 0.63, 10.48], [-6.8, 5.85, 10.69], [-6.81, 2.18, 10.69], [-5.11, 3.64, 10.98], [-6.81, 2.21, 13.05], [-5.1, 7.46, 13.3], [-5.1, 3.68, 13.3], [-3.4, 5.15, 13.56], [-5.1, 3.75, 15.56], [-6.81, 1.43, 15.82], [-6.81, 5.22, 15.82], [-5.1, 6.69, 16.08], [-6.81, 5.28, 18.08], [-5.1, 2.97, 18.34], [-5.1, 6.75, 18.34], [-3.4, 0.66, 18.59], [-5.1, 6.81, 20.6], [-6.81, 4.5, 20.86], [-6.81, 0.72, 20.86], [-5.1, 2.19, 21.11], [-6.81, 0.8, 23.07], [-5.17, 6.09, 23.4], [-5.12, 2.21, 23.37], [-3.37, 3.71, 23.64], [-5.09, 2.36, 25.57], [-6.81, 7.01, 27.56], [-6.81, 3.79, 25.74], [-5.13, 5.2, 25.97], [-3.41, 6.62, 8.02], [-1.69, 4.29, 7.71], [-1.7, 0.46, 8.3], [-0.0, 2.03, 8.41], [-1.7, 0.63, 10.48], [-3.4, 5.85, 10.69], [-3.4, 2.18, 10.69], [-1.7, 3.64, 10.98], [-3.4, 2.21, 13.05], [-1.7, 7.46, 13.3], [-1.7, 3.68, 13.3], [0.0, 5.15, 13.56], [-1.7, 3.75, 15.56], [-3.4, 1.43, 15.82], [-3.4, 5.22, 15.82], [-1.7, 6.69, 16.08], [-3.4, 5.28, 18.08], [-1.7, 2.97, 18.34], [-1.7, 6.75, 18.34], [0.0, 0.66, 18.59], [-1.7, 6.81, 20.6], [-3.4, 4.5, 20.86], [-3.4, 0.72, 20.86], [-1.7, 2.19, 21.11], [-3.39, 0.78, 23.12], [-1.7, 6.09, 23.46], [-1.7, 2.21, 23.38], [-0.03, 3.71, 23.64], [-1.7, 2.29, 25.83], [-3.72, 0.07, 25.98], [-3.49, 3.84, 25.77], [-1.7, 5.19, 26.19], [-0.0, 6.62, 8.02], [-8.5, 4.29, 7.71], [-8.51, 0.46, 8.3], [-6.81, 2.03, 8.41], [-8.51, 0.63, 10.48], [-10.21, 5.85, 10.69], [-0.0, 2.18, 10.69], [-8.51, 3.64, 10.98], [-10.21, 2.21, 13.05], [-8.51, 7.46, 13.3], [-8.51, 3.68, 13.3], [-6.81, 5.15, 13.56], [-8.51, 3.75, 15.56], [-10.21, 1.43, 15.82], [-10.21, 5.22, 15.82], [-8.51, 6.69, 16.08], [-10.21, 5.28, 18.08], [-8.51, 2.97, 18.34], [-8.51, 6.75, 18.34], [-6.81, 0.66, 18.59], [-8.51, 6.81, 20.6], [-10.21, 4.5, 20.86], [-10.21, 0.72, 20.86], [-8.51, 2.19, 21.11], [-0.01, 0.78, 23.12], [-8.45, 6.09, 23.4], [-8.49, 2.21, 23.37], [-6.81, 3.7, 23.6], [-8.53, 2.36, 25.57], [-9.89, 0.07, 25.98], [-10.12, 3.84, 25.77], [-8.48, 5.2, 25.97], [-6.8, 3.76, 56.23], [-4.56, 1.87, 55.69], [-9.03, 1.87, 55.68], [-3.73, 3.76, 54.85], [-9.87, 3.76, 54.85], [-1.7, 3.76, 53.91], [-8.09, 5.62, 53.6], [-5.51, 5.69, 53.61], [-0.44, 1.87, 53.27], [-2.94, 1.87, 53.26], [-6.8, 3.76, 52.75], [-4.51, 3.78, 52.11], [-9.1, 3.74, 52.11], [-3.7, 1.89, 51.17], [-9.91, 1.86, 51.17], [-6.8, 1.87, 49.83], [-1.7, 3.76, 49.63], [-4.8, 3.75, 48.29], [-8.81, 3.78, 48.29], [-4.01, 1.85, 47.42], [-9.59, 1.9, 47.41], [-1.7, 1.87, 46.96], [-8.04, 3.7, 46.17], [-5.56, 3.82, 46.17], [-0.45, 3.82, 46.0], [-2.93, 3.7, 45.99], [-6.8, 1.87, 45.21], [-4.49, 5.68, 44.75], [-9.11, 5.63, 44.74], [-3.7, 3.78, 43.88], [-9.91, 3.75, 43.87], [-6.8, 3.76, 42.53], [-1.7, 5.65, 42.34], [-4.8, 1.86, 41.0], [-8.81, 1.89, 41.0], [-4.01, 3.74, 40.13], [-9.59, 3.79, 40.12], [-1.7, 3.76, 39.66], [-8.04, 5.59, 38.88], [-5.56, 5.72, 38.88], [-0.45, 1.93, 38.71], [-2.93, 1.81, 38.7], [-6.8, 3.76, 37.92], [-4.49, 3.79, 37.45], [-9.11, 3.74, 37.45], [-3.7, 5.67, 36.58], [-9.91, 5.64, 36.58], [-6.8, 1.87, 35.24], [-1.7, 3.76, 35.05], [-4.8, 3.75, 33.71], [-8.81, 3.78, 33.71], [-4.0, 1.86, 32.78], [-9.61, 1.89, 32.78], [-1.7, 1.9, 32.11], [-8.05, 3.78, 31.62], [-5.56, 3.78, 31.62], [-0.4, 3.75, 31.2], [-3.01, 3.73, 31.2], [-6.81, 5.64, 30.89], [-4.71, 5.6, 30.06], [-8.9, 5.6, 30.05], [-3.96, 3.75, 29.07], [-9.65, 3.75, 29.08], [-1.7, 5.68, 28.61], [-6.8, 7.54, 56.23], [-4.56, 5.65, 55.69], [-9.03, 5.65, 55.68], [-3.73, 7.54, 54.85], [-9.87, 7.54, 54.85], [-1.7, 7.54, 53.91], [-8.09, 1.84, 53.6], [-5.51, 1.9, 53.61], [-0.44, 5.65, 53.27], [-2.94, 5.65, 53.26], [-6.8, 7.54, 52.75], [-4.51, 0.0, 52.11], [-9.1, 7.53, 52.11], [-3.7, 5.67, 51.17], [-9.91, 5.64, 51.17], [-6.8, 5.65, 49.83], [-1.7, 7.55, 49.63], [-4.8, 7.53, 48.29], [-8.81, -0.0, 48.29], [-4.01, 5.63, 47.42], [-9.59, 5.68, 47.41], [-1.7, 5.65, 46.96], [-8.04, 7.48, 46.17], [-5.56, 0.04, 46.17], [-0.45, 0.04, 46.0], [-2.93, 7.48, 45.99], [-6.8, 5.65, 45.21], [-4.49, 1.9, 44.75], [-9.11, 1.85, 44.74], [-3.7, 0.0, 43.88], [-9.91, 7.53, 43.87], [-6.8, 7.54, 42.53], [-1.7, 1.87, 42.34], [-4.8, 5.64, 41.0], [-8.81, 5.67, 41.0], [-4.01, 7.52, 40.13], [-9.59, 0.01, 40.12], [-1.7, 7.54, 39.66], [-8.04, 1.81, 38.88], [-5.56, 1.93, 38.88], [-0.45, 5.71, 38.71], [-2.93, 5.59, 38.7], [-6.8, 7.54, 37.92], [-4.49, 0.01, 37.45], [-9.11, 7.52, 37.45], [-3.7, 1.89, 36.58], [-9.91, 1.86, 36.58], [-6.8, 5.65, 35.24], [-1.7, 7.55, 35.05], [-4.8, 7.53, 33.71], [-8.81, -0.0, 33.71], [-4.0, 5.63, 32.77], [-9.61, 5.66, 32.76], [-1.7, 5.62, 32.12], [-8.06, 7.52, 31.61], [-5.54, 7.52, 31.6], [-0.43, 0.0, 31.34], [-2.97, 7.54, 31.35], [-6.81, 1.88, 31.0], [-4.81, 1.93, 30.01], [-8.81, 1.93, 30.01], [-3.95, 0.0, 29.28], [-9.66, 0.0, 29.28], [-1.7, 1.88, 28.46]], "largest_force_eV_per_A": 0.078}, "notes_on_the_results": {"warnings": ["BaCu₄S₃'s bare levels, and so the dipole, are those of its partly filled plane, and may be far from a real surface's. So may the line-up, where the crystals hardly bond.", "The joined cell has rearranged, moving an atom of Rb in RbTmO₂ by 1.8 Å, and another search could end elsewhere.", "The crystals have begun to react or mix, and the values include that. These atoms have lost at least half of their shortest bonds to their own crystal, and are bonded to the other: 1 Rb of RbTmO₂ (from O to S).", "The calculated cell of BaCu₄S₃ differs in shape from its measured one by over 5%, so the fit and the strains may not be the real crystal's."]}, "run_times": ["structure search with the learned potential PET-MAD and D3 (224 atoms): 341 s on 16 vCPUs (Intel Xeon).", "r²SCAN+rVV10 potentials and edges of a bulk crystal in our DFT code, 2 runs (4 to 16 atoms): 5 to 7 s each on 16 vCPUs (AMD EPYC).", "HSE06 band edges of a bulk crystal in our DFT code (4 atoms): 40 s on 16 vCPUs (AMD EPYC).", "HSE06 band edges of a bulk crystal in our DFT code (16 atoms): 11 s on 16 vCPUs (AMD EPYC).", "r²SCAN+rVV10 relaxation of a slab in our DFT code, 3 runs (96 to 224 atoms): 107 to 3,765 s each on 16 vCPUs (Intel Xeon).", "r²SCAN+rVV10 single point of a slab in our DFT code, 3 runs (96 to 224 atoms): 89 to 1,376 s each on 16 vCPUs (Intel Xeon)."]}